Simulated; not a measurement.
{"formula": "NaBr", "space_group": "Fm-3m", "property": "the optical frequencies, with the atoms that move in each", "method": {"name": "lattice dynamics at Γ, starting from the crystal as relaxed in PBE", "program": "our DFT code", "run_in": "PBE", "as_run": ["Our DFT code calculated the vibrations at Γ by perturbation theory in PBE, for the relaxed crystal."], "in_general": "The harmonic frequencies at the zone centre of the primitive cell are calculated in the ground state's own method and magnetic order, for a metal or an insulator. They leave out the longitudinal shift, anharmonicity and the rest of the zone, so they can't show that a crystal is stable. Against 15 or more crystals' measurements, r²SCAN's and HSE06's highest frequency was typically 2 or 3% off, more if soft. Our DFT code gives the force constants, or VASP the forces on displaced atoms, from which our own scripts take them. The scripts impose the crystal's symmetry and the acoustic sum rule, and find the modes."}, "notes": ["Our DFT code calculated the vibrations at Γ by perturbation theory in PBE, for the relaxed crystal."], "structure": {"cell": {"a": 6.033}, "sites": [["Na", "4a", 0, 0, 0], ["Br", "4b", 0.5, 0.5, 0.5]], "relaxed_in": "PBE", "starting_structure": "a measured one from the Crystallography Open Database"}, "values": {"lowest_optical_vibration_at_Γ_in_cm⁻¹": 122, "highest_vibration_at_Γ_without_the_longitudinal_shift_in_cm⁻¹": 122}, "notes_on_the_results": {"notes": ["Optical vibrations at Γ in cm⁻¹: 122 (×3). Its kinetic energy is 78% Na and 22% Br. In a polar crystal these are the transverse frequencies.", "Each element's frequency in cm⁻¹, if one of its atoms moved in every primitive cell, all in step, with the other atoms held, as a root mean square over sites and directions: Na 108 and Br 58. The root mean square of all the frequencies at Γ, with the three acoustic ones as zero, is 86 cm⁻¹."]}, "run_times": {"this_calculation": ["Our DFT code, PBE DFPT Γ-point phonons with their ground state (2 atoms, 6×6×6 k-mesh): 2 s on 4 vCPUs (Intel Xeon)."]}}